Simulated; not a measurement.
{"formula": "SrP2O6", "space_group": "P2_1/c", "property": "surface energy and band edges", "of": {"face": "(0 1 1)", "termination": "half a plane of O, with O at 1.20 Å, PO at 1.46 Å, half a plane of O at 2.10 Å and O at 2.35 Å beneath it as cut"}, "method": {"name": "r²SCAN on a slab, with HSE06 for the band edges that are marked so", "program": "dft", "known_error": "In our tests on ten faces, ionisation energies were on average 0.4 eV off in HSE06 and 0.8 in r²SCAN, and up to 1.1 and 1.7 too low (MgO), and seven faces' affinities 0.3 and 0.4 eV off on average, and up to 0.9 and 1.2; the surface energy is untested."}, "notes": ["The band edges are the crystal's own, and leave out the face's states in the gap.", "The cut isn't flat, but goes round some atoms.", "The cut breaks 11.8 Sr–O (2.44 to 2.92 Å) bonds per nm², for the two new faces together.", "The slab is bare and stoichiometric. A learned potential (PET-OMat) chose its cut and starting positions, from which r²SCAN relaxed it, with its middle held. A reconstruction may have been missed.", "The remaining notes are on the crystal's structure and ground state.", "The gap in r²SCAN is typically 20 to 30% too narrow, by our tests."], "caution": "Some of these results are doubtful; see the notes after them.", "structure": {"cell": {"a": 4.505, "b": 10.923, "c": 10.41, "beta": 91.67}, "sites": [["Sr", "4e", 0.0294, 0.1926, 0.0138], ["P", "4e", 0.0698, 0.5125, 0.7834], ["P", "4e", 0.4358, 0.6519, 0.2071], ["O", "4e", 0.0175, 0.121, 0.6431], ["O", "4e", 0.0411, 0.5141, 0.6398], ["O", "4e", 0.1012, 0.6109, 0.1693], ["O", "4e", 0.395, 0.0279, 0.3306], ["O", "4e", 0.4695, 0.6732, 0.348], ["O", "4e", 0.4985, 0.2485, 0.8858]], "relaxed_in": "r²SCAN", "starting_structure": "a calculated one from the Materials Project", "slab": {"atoms": 108, "thickness_A": 22.6, "surface_cell": {"a": 4.5, "b": 15.09, "gamma": 91.1}}}, "values": {"surface_energy_J_per_m2": 0.63, "ionisation_energy_eV": 9.74, "electron_affinity_eV": 3.42, "ionisation_energy_hse06_eV": 10.64, "electron_affinity_hse06_eV": 3.16, "gap_at_face_eV": 4.7, "filled_surface_states_above_valence_top_eV": 1.62, "tensile_surface_stress_averaged_over_directions_N_per_m": 0.3, "outer_atoms_move_out_from_slab_middle_A": {"O": -0.1}}, "ground_state": {"method": "r²SCAN", "program": "dft", "energy_above_hull_meV_per_atom": 7, "magnetic_order": "none"}, "notes_on_the_results": {"notes": ["Relaxing moves O atoms by up to 1.1 Å, so the values are of a face that has rearranged, and may no longer end as it was cut.", "The gap is wider than any in our tests, so the band edges may be off by more than in those.", "Another cut of this face gives 0.6 J/m².", "The remaining notes are on the crystal's structure and ground state.", "The crystal lies 7 meV per atom above another structure of this formula, a measured one (COD 8104077) in space group P2_1/c too but with its atoms arranged differently."]}, "run_times": {"this_property": ["The learned potential PET-OMat, first guess at the structure, which DFT may not use (36 atoms): 14 s on 4 vCPUs (AMD EPYC).", "The learned potential PET-OMat, screening and relaxations of candidate slabs, 4 runs: from 2.2 min (at most 128 atoms, 1 face) to 18 min (at most 128 atoms, 13 faces) on 16 vCPUs, summing to 30 min.", "r²SCAN relaxation in a fixed cell, 8 runs (8 k-points, cell with vacuum): from 22 s (36 atoms, 7 steps) to 1.9 min (108 atoms, 12 steps) on 16 vCPUs (AMD EPYC), summing to 7.3 min.", "r²SCAN single point, 15 runs: from 8 s (36 atoms, 30 k-points) to 53 s (108 atoms, 10 k-points, cell with vacuum) on 16 vCPUs (AMD EPYC), summing to 4.9 min.", "r²SCAN single point with band energies, 4 runs (10 k-points, bands at 22 k-points, cell with vacuum): from 45 s (72 atoms) to 1.9 min (108 atoms) on 16 vCPUs (AMD EPYC), summing to 5.5 min.", "r²SCAN single point with band energies (36 atoms, 12 k-points, bands at 1 k-point): 17 s on 4 vCPUs (AMD EPYC).", "HSE06 single point, 5 runs: from 22 s (36 atoms, 12 k-points) to 85 s (72 atoms, 3 k-points, cell with vacuum) on 16 vCPUs (AMD EPYC), summing to 4.1 min.", "Together these used 14 vCPU-hours.", "These runs were for 4 cuts of its faces together."]}}